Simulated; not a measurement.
{"formula": "CaB4O7", "space_group": "Pmn2_1", "property": "lattice thermal conductivity", "of": {"temperature_K": 300}, "method": {"name": "the phonons' Boltzmann equation with three-phonon, four-phonon and isotope scattering, and wave-like tunnelling between branches, on forces from r²SCAN", "program": "The DFT code, phono3py 4.13 and FourPhonon 1.3, with our own scripts for the force constants", "known_error": "In our test of r²SCAN near 300 K on 44 crystals that are bonded in three dimensions, it lay typically 13% above single crystals' measured values and 50% above polycrystals', and one in ten was off by a factor of 2."}, "notes": ["The crystal is taken as perfectly ordered, and any mixing of its elements on one kind of site, as in a solid solution, would usually lower the conductivity, and greatly if their masses differ widely.", "The conductivity is a mean over directions, for the perfect lattice as it is at 0 K, whether or not that survives to this temperature.", "The force constants were fitted to the forces in 70 randomly displaced supercells, with Born charges found by perturbation theory with r²SCAN.", "The strongest bonds set the cubic forces' share, which says little of a loosely held atom.", "The carriers' medians are weighted by the heat that each mode carries, and that of the free path needn't be the product of the other two. These medians follow whichever modes still carry the heat, so more scattering can raise them.", "Branches are counted from the lowest at each wavevector.", "The phonons' mesh has 243 wavevectors, and a listed mode's share of the heat is that of all its equivalent wavevectors together. The modes nearest Γ also stand for the longer waves that the mesh misses, so their shares, and those of the lowest frequencies, depend on the mesh.", "Tunnelling between branches is in the conductivity, and is left out of the shares of the heat and of the medians.", "The grains' walls are taken to scatter every phonon. The values by axis within one grain have the bulk crystal's tunnelling.", "An element's sites are numbered in the order in which the structure lists them.", "Wavevectors q are in the reciprocal axes of the conventional cell.", "The remaining notes are on the crystal's structure and ground state.", "A real form can lie above another if it is made at high pressure or temperature. DFT can also misrank two forms, as r²SCAN puts rutile above anatase, and hcp Co above bcc.", "The gap in r²SCAN is typically 20 to 30% too narrow, by our tests."], "caution": "The crystal's structure or ground state is in some doubt; see the notes after the results.", "structure": {"cell": {"a": 10.583, "b": 4.367, "c": 4.192}, "sites": [["Ca", "2a", 0, 0.1955, 0], ["B", "4b", 0.1206, 0.6731, 0.4933], ["B", "4b", 0.2493, 0.8218, 0.0164], ["O", "2a", 0, 0.7831, 0.6033], ["O", "4b", 0.1336, 0.7229, 0.1529], ["O", "4b", 0.1378, 0.3522, 0.5704], ["O", "4b", 0.2251, 0.8629, 0.6571]], "relaxed_in": "r²SCAN", "starting_structure": "a calculated one from the Materials Project"}, "values": {"conductivity_W_per_m_K": 8.9, "conductivity_by_axis_W_per_m_K": {"a": 5.9, "b": 11, "c": 10}, "isotopically_pure_conductivity_W_per_m_K": 9.2, "conductivity_in_100_nm_grains_W_per_m_K": 6.7, "conductivity_by_axis_within_one_100_nm_grain_W_per_m_K": {"a": 4.7, "b": 7.9, "c": 7.6}, "frequency_below_which_heat_is_carried_in_100_nm_grains_cm-1": {"50%": 206, "90%": 600}, "percent_of_heat_by_the_lowest_three_branches_in_100_nm_grains": 34, "lattice_thermal_diffusivity_mm2_per_s": 3.4, "isochoric_heat_capacity_MJ_per_m3_K": 2.59, "heat_carriers": {"median_free_path_nm": 12, "median_speed_km_per_s": 3.8, "median_lifetime_ps": 3.7, "percent_of_heat_capacity_that_carries_half_the_heat": 1.8}, "frequency_below_which_heat_is_carried_cm-1": {"50%": 137, "90%": 562}, "percent_of_heat_by_frequency_cm-1": {"0 to 100": 39, "100 to 200": 21, "200 to 300": 11, "300 to 400": 9, "400 to 500": 6, "500 to 600": 5, "600 to 700": 4, "over 700": 3}, "percent_of_heat_by_branch": {"1": 15, "2": 17, "3": 16, "4": 2, "5": 3, "6": 1, "7 to 72": 46}, "modes_that_carry_the_most_heat": [{"branch": 3, "at": "q = (0, 1/9, 0)", "equivalent_wavevectors": 2, "frequency_cm-1": 82, "speed_km_per_s": 8.8, "lifetime_ps": 24, "percent_of_heat": 6.2}, {"branch": 3, "at": "q = (0, 0, 1/9)", "equivalent_wavevectors": 2, "frequency_cm-1": 93, "speed_km_per_s": 9.7, "lifetime_ps": 17, "percent_of_heat": 5.6}, {"branch": 1, "at": "q = (1/3, 1/9, 0)", "equivalent_wavevectors": 4, "frequency_cm-1": 77, "speed_km_per_s": 4.9, "lifetime_ps": 18, "percent_of_heat": 3.1}, {"branch": 2, "at": "q = (0, 1/9, 1/9)", "equivalent_wavevectors": 4, "frequency_cm-1": 77, "speed_km_per_s": 5.3, "lifetime_ps": 15, "percent_of_heat": 2.6}, {"branch": 1, "at": "q = (1/3, 1/9, 1/9)", "equivalent_wavevectors": 8, "frequency_cm-1": 91, "speed_km_per_s": 4.4, "lifetime_ps": 9.9, "percent_of_heat": 2.3}, {"branch": 2, "at": "q = (0, 0, 1/9)", "equivalent_wavevectors": 2, "frequency_cm-1": 52, "speed_km_per_s": 5.7, "lifetime_ps": 20, "percent_of_heat": 2.3}, {"branch": 2, "at": "q = (0, 1/9, 0)", "equivalent_wavevectors": 2, "frequency_cm-1": 51, "speed_km_per_s": 5.8, "lifetime_ps": 19, "percent_of_heat": 2.1}, {"branch": 2, "at": "q = (1/3, 0, 0)", "equivalent_wavevectors": 2, "frequency_cm-1": 63, "speed_km_per_s": 5.7, "lifetime_ps": 13, "percent_of_heat": 2.1}], "heat_capacity_weighted_anharmonic_linewidth_percent_of_frequency": 1.0, "cubic_forces_at_classical_thermal_displacements_percent_of_harmonic": 10, "four_phonon_percent_of_heat_carrying_phonons_scattering": 8, "tunnelling_percent_of_conductivity": 6}, "ground_state": {"method": "r²SCAN", "program": "dft", "energy_above_hull_meV_per_atom": 6, "magnetic_order": "none"}, "notes_on_the_results": {"notes": ["The conductivity would be 10% higher without four-phonon scattering, and unchanged in the relaxation-time approximation.", "Our own correction for the longest sound waves, which phono3py's mesh samples poorly, gives 14% of the conductivity.", "Tunnelling isn't calculated again for the mean values without four-phonon scattering, with one isotope of each element and in grains, but is held at 0.51 W/(m K).", "By the fitted force constants, the lowest optical mode at Γ is 112 cm⁻¹, moving the atoms mostly along b, with 97% of its kinetic energy on Ca; and the lowest mode of the waves that double the cell, at q = (1/2, 0, 0), is 81 cm⁻¹, moving the atoms mostly along b, with 44% of its kinetic energy on O (14% on O2 and 13% on O4), 39% on Ca and 17% on B.", "A separate calculation of its harmonic spectrum, by frozen waves, found no imaginary mode at its own wavevectors.", "The remaining notes are on the crystal's structure and ground state.", "The crystal lies 6 meV per atom above another structure of this formula, one from the Materials Project in space group P2_1/c."]}, "run_times": {"this_property": ["Drawing of randomly displaced supercells: 3 s on 4 vCPUs (Intel Xeon).", "r²SCAN single point, 70 runs: from 6 s (72 atoms, 2×2×2 k-mesh) to 22 s (120 atoms, 8 k-points) on 16 vCPUs (AMD EPYC), summing to 14 min.", "r²SCAN single point, 4 runs: from 14 s (72 atoms, 6 k-points) to 17 s (120 atoms, 2 k-points) on 4 vCPUs (AMD EPYC), summing to 63 s.", "r²SCAN DFPT permittivity and Born charges with their ground state (24 atoms, 60 k-points, further k-points of its own for the field's response): 16 s on 16 vCPUs (AMD EPYC).", "phono3py and FourPhonon, phonon Boltzmann transport with three-phonon scattering and randomly sampled four-phonon processes, after a fit of force constants to given forces (24 atoms, 243 three-phonon q-points): 6.2 min on 16 vCPUs (AMD EPYC).", "Together these used 5.5 vCPU-hours."]}}